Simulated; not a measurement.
{"formula": "BaGa2Ge2O8", "space_group": "P2_1/c", "property": "the electronic and static permittivities, Born charges and optical vibrations at Γ", "method": {"name": "the dielectric response, starting from the crystal as relaxed in PBEsol", "program": "our DFT code", "run_in": "PBEsol", "as_run": ["Our DFT code calculated the response to a field and the vibrations at Γ by perturbation theory in PBEsol, for the relaxed crystal."], "by_quantity": ["birefringence: PBEsol, of the electrons alone, at long wavelengths; in size", "refractive index: PBEsol, of the electrons alone, at long wavelengths"], "in_general": "Perturbation theory gives the electronic permittivity and, except in most magnets, the Born charges. Where it can't take the ground state's functional, another stands in. Harmonic vibrations give the ions' part. Against measurements, r²SCAN's electronic permittivity was typically 5% off (HSE06's 2%), at worst 31% high or 66% low, and the top frequency 3%. Across 120 crystals, r²SCAN's static permittivity was typically 4% off below 20, and 21% above. Our DFT code gives the electrons' response and force constants. A repeat uses VASP. Our own scripts take slopes where runs give only forces or Berry phases, impose symmetry and sum rules, find the modes, and apply Gonze and Lee's formulas."}, "notes": ["Our DFT code calculated the response to a field and the vibrations at Γ by perturbation theory in PBEsol, for the relaxed crystal."], "values": {"electronic_permittivity": 3.11, "static_permittivity": 7.8, "refractive_index": 1.763, "birefringence": 0.027, "lowest_optical_vibration_at_Γ_in_cm⁻¹": 49, "highest_vibration_at_Γ_without_the_longitudinal_shift_in_cm⁻¹": 852, "highest_vibration_at_Γ_with_the_longitudinal_shift_in_cm⁻¹": 869}, "structure": {"cell": {"a": 8.745, "b": 9.942, "c": 9.387, "beta": 90.38}, "sites": [["Ba", "4e", 0.2496, 0.0868, 0.1079], ["Ga", "4e", 0.0703, 0.6912, 0.0618], ["Ga", "4e", 0.4337, 0.08, 0.7281], ["Ge", "4e", 0.0624, 0.0834, 0.7356], ["Ge", "4e", 0.4391, 0.6958, 0.0655], ["O", "4e", 0.0109, 0.077, 0.3029], ["O", "4e", 0.0602, 0.633, 0.6246], ["O", "4e", 0.0644, 0.1938, 0.5906], ["O", "4e", 0.2454, 0.0856, 0.8162], ["O", "4e", 0.2606, 0.6383, 0.0083], ["O", "4e", 0.4289, 0.1936, 0.5756], ["O", "4e", 0.4384, 0.6355, 0.6242], ["O", "4e", 0.4876, 0.0891, 0.2994]], "relaxed_in": "PBEsol", "starting_structure": "a measured one from the Crystallography Open Database"}, "notes_on_the_results": {"notes": ["Electronic permittivity ε∞, with the ions held: 3.15 along b, and from 3.06 to 3.12 in the plane of a and c, with a mean of 3.11. Well below the gap and above the vibrations, the mean gives a refractive index of 1.763, and the birefringence is 0.027.", "Born charges in e, as means over directions, with their range over an element's sites: Ba +2.78, Ga +2.73 to +2.80, Ge +3.09 to +3.15, O −1.87 to −1.70.", "Static permittivity, with the ions free and the cell held: 7.64 along b, and from 7.89 to 8.01 in the plane of a and c, with a mean of 7.85. Of the 4.74 that the ions add to the mean, 0.42 comes from the vibration at 99 cm⁻¹ (kinetic energy 55% Ba, 17% Ge, 15% Ga and 14% O). The lowest vibration that adds 0.1 or more is at 49 cm⁻¹ (39% O, 27% Ge and 26% Ga), and adds 0.28. The polar vibrations' mean frequency, weighted by what each adds and taken over inverse squares, is 120 cm⁻¹.", "Optical vibrations at Γ, without the longitudinal shift, run from 49 to 852 cm⁻¹, and number 153. The lowest one's kinetic energy is 39% O, 27% Ge and 26% Ga, and the highest one's 90% O. With the field that a long polar wave brings, the highest frequency in any direction is 869 cm⁻¹."]}, "run_times": {"this_calculation": ["Our DFT code, PBEsol DFPT Γ-point phonons, permittivity and Born charges with their ground state (52 atoms, 16 k-points, further k-points of its own for the field's response): 4.1 min on 16 vCPUs (AMD EPYC)."]}}